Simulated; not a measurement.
{"formula": "PuPd6Hg", "space_group": "P4/mmm", "property": "magnetic ground state among collinear orders", "method": {"name": "r²SCAN", "program": "dft", "known_error": "On compounds of Ce, Yb and the actinides in our tests, it told rightly whether a magnet has a net moment or is an antiferromagnet in 29 of 41, and gave moments to 30 of 43 that have no magnetic order."}, "notes": ["The moments are spins alone, and a site's is that within a sphere whose radius is about 0.4 of its atom's shortest bond.", "A label such as Pd3 counts that element's sites, in the structure's order.", "The values with spin–orbit coupling rest on a further run, with no atom moved and the spins started along c. All the others leave it out. A small change in an actinide's spin doesn't show that the coupling matters little.", "A partly filled 5f shell has several states in r²SCAN, and a calculation can end in one that is up to 0.1 eV per atom above the lowest, with another gap and another ranking of the magnetic orders. In our tests, r²SCAN's volumes for metals with moments on plutonium ran from 6% too small to 10% too large.", "The moments on plutonium are the spins alone, without the orbital moment, which opposes the spin and is usually as large or larger. The real moments on plutonium, and their order, may be quite different, and in many such metals they vanish. With five 5f electrons plutonium's real moment is about 1 μB at most, and with six it is zero, so a larger spin here doesn't mean a larger real moment.", "DFT can miss strong correlation in the 5f bands of plutonium, so the real states at the Fermi level may be quite different.", "r²SCAN can give a metal moments that are too large, or that the real one lacks, and can choose the wrong order."], "caution": "Some of these results are doubtful; see the notes after them.", "values": {"magnetic_order": "antiferromagnetic", "kind_of_order_is_decided_in_this_method": false, "net_moment_μB_per_formula_unit": 0.0, "site_moments_μB": {"Pu": [4.11, -4.11], "Pd3": [0.05, -0.05, 0.0]}, "with_spin_orbit": {"sizes_of_spin_moments_μB": {"Pu": 3.88}}, "without_it_on_the_same_k_points": {"sizes_of_spin_moments_μB": {"Pu": 4.11}}, "list_of_orders_from_another_structure_or_filling": [{"order": "spins opposed in half of the Pu–Pu pairs at 4.07 Å and half at 8.20 Å", "energy_meV_per_magnetic_atom": -357}, {"order": "the ground state's order (spins opposed in half of the Pu–Pu pairs at 4.07 Å and all at 8.20 Å)", "energy_meV_per_magnetic_atom": -356}, {"order": "spins opposed in 3/4 of the Pu–Pu pairs at 4.07 Å and half at 8.20 Å", "energy_meV_per_magnetic_atom": -351}, {"order": "spins opposed in none of the Pu–Pu pairs at 4.07 Å and all at 8.20 Å", "energy_meV_per_magnetic_atom": -316}, {"order": "spins opposed in all of the Pu–Pu pairs at 4.07 Å and none at 8.20 Å", "energy_meV_per_magnetic_atom": -302}, {"order": "parallel spins", "energy_meV_per_magnetic_atom": 0}]}, "structure": {"cell": {"a": 4.074, "c": 8.102}, "sites": [["Pu", "1a", 0, 0, 0], ["Pd", "1c", 0.5, 0.5, 0], ["Pd", "1d", 0.5, 0.5, 0.5], ["Pd", "4i", 0, 0.5, 0.2482], ["Hg", "1b", 0, 0, 0.5]], "relaxed_in": "r²SCAN", "starting_structure": "a calculated one from the Open Quantum Materials Database"}, "ground_state": {"method": "r²SCAN", "program": "dft", "energy_above_hull_meV_per_atom": 0}, "notes_on_the_results": {"notes": ["By their coarse meshes of k-points, the list's energies can be several meV off.", "The runs in the list of orders had another structure, spin state or filling of the orbitals than the ground state, so their energies don't measure the coupling of its spins.", "Spins are opposed in half of the Pu–Pu pairs at 4.07 Å and in all at 5.76 Å. The spins form alternating (101) layers, 3.6 Å apart.", "This is the lowest state found from nine collinear starts. The list's distances and energies, per Pu, are from rougher runs with fewer k-points, on the structure to which parallel spins first relaxed. With the two compared states relaxed and with the full k-points, this state lies 381 meV per Pu below parallel spins. The order that is lowest in the list ends 5.9 meV per Pu above this one. The list leaves out further states, from −302 up.", "Parallel spins gain 28 meV per Pu by a distortion that changes the crystal's symmetry, to which an opposed order led, and the comparison allows for that. Much of that gain may come from another filling of the f orbitals, and not from the atoms' moves.", "Its orders lie further apart than couplings of spins could put them, mostly by their fillings of the 5f orbitals, so the order is in doubt."]}}